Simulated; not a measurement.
{"property": "capture of carriers at a defect's level", "host": "β-Ga₂O₃", "formula": "Ga2O3", "space_group": "C2/m", "defect": "Sn on a site of Ga next to a vacancy of Ga", "symbol": "Sn_Ga–v_Ga", "level": "(-1/-2)", "lies_on": "site 1 of Ga's 2 kinds (4 O at a mean 1.84 Å in the crystal) and site 1 of Ga's 2 kinds (4 O at a mean 1.84 Å in the crystal)", "method": "Every value is calculated by DFT, and not measured, in our plane-wave PAW DFT code. Each is under its method's name: the screened hybrid HSE06; DD-r²SCAN, which is r²SCAN with a share of 1/ε∞ = 0.265 of unscreened exact exchange; the middle-range hybrid HISS; or plain r²SCAN, whose gap is too narrow. The cell has 170 sites, on r²SCAN's lattice, with one mean-value k-point and smooth cutoffs centred on 510 eV (HSE06 and HISS) and 540 eV (DD-r²SCAN and r²SCAN). Each charge's start came from a search of many sites, shapes and spins in r²SCAN and HSE06, on an earlier build. HSE06 relaxed those starts. To find two states that a downhill path joins, one charge's structure is then given the other charge and relaxed. Each method relaxed both states at those spins, and followed each along the line through the minima, with closed shells kept unpolarised. Lower electronic states were searched for at both minima's structures, and not at the other points. The points take a looser SCF tolerance than the default, which moved a test's energy by under 0.2 meV. Where the carrier leaves its orbital on the defect, the difference of the two curves is extended as a straight line. Levels have Kumagai and Oba's correction (Phys. Rev. B 89, 195205), and count from that method's own band edges. The ions beyond the cell are added, as a second vibration that a point charge displaces, to the relaxation energies, Huang–Rhys factors, light, barriers and cross-sections. Cross-sections follow Alkauskas, Yan and Van de Walle (Phys. Rev. B 90, 075202), on each method's anharmonic curves. All take HSE06's electron–phonon coupling with the bands within 26 meV of the edge, uncorrected for the cell's charge, and a point charge's Sommerfeld factor at HSE06's harmonic mean mass. That analysis is by our own code. There is no spin–orbit coupling, dispersion term, vibrational entropy or narrowing of the gap by vibrations.", "lab_check": {"result": "This kind missed most of the marks that were set before it was compared with measurements. Only its levels passed. The figures are HSE06's, mostly for Si, Ge and GaN, and no gate oxide or silicon nitride was checked.", "levels": "Passed in HSE06 and DD-r²SCAN, and missed in the other two. 55 of 57 were found, and missed by 0.13 eV on average (10% of the gap), and by up to 0.67. DD-r²SCAN's missed by 0.13, HISS's by 0.18 and r²SCAN's by 0.28. Differences within a host missed by 0.14 eV, which is 90% of their mean size, though those over 0.2 eV had the right sign in 93% of pairs. The only three in oxides (Ga₂O₃ and ZnO) were all about 0.4 eV too shallow (34 to 71% of their depth). HSE06's gaps of GaN and AlN are 8% too narrow, and the other hybrids' 5 to 16% too wide. Oxides' gaps may be further off.", "relaxation_energies": "Missed. 20 were too large by 0.17 eV on average (53% of the measured mean), as an offset and not a factor, and the other hybrids' were larger still. In GaN about 0.07 eV of that comes from how the measured ones are defined. Changes within a host were good to 28%, and those over 0.1 eV had the right sign in 96% of pairs. Ten phonon energies were 37% too low, largely as they leave out the ions beyond the cell.", "light": "Missed. All 16 energies were too low, by 0.45 eV on average (17%; DD-r²SCAN's missed by 12% and HISS's by 11%) and by up to 1.3 in ZnO, though changes over 0.2 eV within a host all had the right sign. Ten widths in GaN were within 11% on average, but their order was unreliable.", "cross_sections": "Missed badly. 30 of 44 got a value. The 16 that release under three times their relaxation energy were off by a median factor of 10, and by up to 10⁵. The other 14 were off by a median factor of about 6,000, and by up to 10¹⁰ or more, nearly all too low, as were all 7 at attractive centres.", "barriers": "Missed. The cross-sections' own had a value for only 11, which missed by 0.02 eV on average, or as much as their size. Of the 16 classical barriers on the curves, 8 were under 0.1 eV, and the rest were 0.12 to 2.3 eV. So a high barrier or a small cross-section here doesn't show that the real capture is slow."}, "known_error": "A random sample, of 69 levels of 25 defects, was repeated in HSE06 in a cell about twice as large, at one k-point. In gaps over 2 eV the levels moved by 0.3% of the gap on average, the relaxation energies by 1.5% of their mean and the barriers by 5% of theirs. In narrower gaps those were 1.3%, 7% and 27%, the last mostly in a few cases. Cross-sections typically moved under twofold, but at worst by over 10⁵ (in Ge). By the later, fuller set of those repeats, about one in nine distances between the minima, and one in seven Huang–Rhys factors, moved by 10% or more. Searching 26 crossings in all coordinates changed their barriers by about 20% of their mean, and lowered 5 by over 0.1 eV. In a small cell, VASP's HSE06 repeated 172 sums of the two relaxation energies to 0.3% of their mean in the wider gaps, and to 0.5% in the narrower. In one more it ended in another electronic state, and was 55% higher. A barrier that rests on an extended curve is rough. Searching 61 defects again, with three times the random moves, found a lower state at 7 of their 183 stable charges (4%).", "definitions": "Q is the mass-weighted distance along the straight line from the higher charge's minimum (x = 0) to the lower's (x = 1). A charge's relaxation energy is its energy at the other's structure above its own minimum. Its phonon energy is from the cell's curvature along Q about that minimum, and its Huang–Rhys factor counts the phonons in its relaxation. A barrier on the curves is the least classical energy at which the two states meet, with the carrier at its band's edge. Tunnelling or a crossing off the line can make a real activation energy far lower, and a repulsive centre's field adds to it. Marcus's is (released − λ)²/4λ, for the mean relaxation energy λ, where the two are within twofold. A capture is inverted if it releases more than the final charge's relaxation energy. Light's energies are vertical ones, between the level and that band's edge. They're given where they lie in the gap and both charges keep the carrier on the defect, and don't show that it glows. A width is at half height, for a Gaussian. It takes one vibration along the line for all those in the cell, and so is narrower than they would give wherever soft and stiff ones both take part. A cross-section is for direct capture by many phonons alone, into one final structure, and is the coefficient over √(3kT/m), with the density-of-states mass. It leaves out capture through excited or hydrogen-like states, other vibrations, Auger capture and light, so a real one can be far larger. The carrier is taken to be in its band, though many oxides trap holes by themselves. A host's atom between the sites, with an empty site beside it, has sometimes just swung aside by about 1 Å, with its bonds whole. A small v is a vacancy.", "notes_with_values_in_HSE06_unless_they_name_another_method": ["In this host HSE06 traps a hole with no defect, about 0.24 eV from its band's edge. So a defect binds one only by as much as its level is deeper than that.", "Some of these results are doubtful; see the notes after them."], "band_gap_eV": {"HSE06": 4.21, "DD-r²SCAN": 5.54, "HISS": 5.39, "r²SCAN": 3.02}, "level_above_valence_band_eV": {"HSE06": 2.2, "DD-r²SCAN": 3.05, "HISS": 2.89, "r²SCAN": 1.33}, "distance_between_the_minima_u½Å": {"HSE06": 2.52, "DD-r²SCAN": 2.54, "HISS": 2.62, "r²SCAN": 2.41}, "longest_move_of_an_atom_Å": {"HSE06": 0.18, "DD-r²SCAN": 0.18, "HISS": 0.19, "r²SCAN": 0.17}, "part_of_each_relaxation_energy_from_ions_beyond_the_cell_eV": 0.3, "states": [{"charge": -1, "net_spin_μB": 1, "structure_in_HSE06": "One Sn lies between the sites, with 6 O at 2.02 to 2.06 Å. A 4-fold site of Ga is empty, 1.83 Å from the Sn. A 4-fold site of Ga is empty, 1.78 Å from the Sn. The two empty sites are 3.61 Å apart.", "relaxation_energy_eV": {"HSE06": 1.14, "DD-r²SCAN": 1.35, "HISS": 1.4, "r²SCAN": 0.7}, "phonon_energy_meV": {"HSE06": 35, "DD-r²SCAN": 36, "HISS": 36, "r²SCAN": 32}, "Huang_Rhys_factor": {"HSE06": 28.0, "DD-r²SCAN": 33.0, "HISS": 35.0, "r²SCAN": 16.0}}, {"charge": -2, "net_spin_μB": 0, "structure_in_HSE06": "One Sn lies between the sites, with 6 O at 2.03 to 2.06 Å. A 4-fold site of Ga is empty, 1.80 Å from the Sn. A 4-fold site of Ga is empty, 1.81 Å from the Sn. The two empty sites are 3.61 Å apart.", "relaxation_energy_eV": {"HSE06": 1.33, "DD-r²SCAN": 1.4, "HISS": 1.45, "r²SCAN": 1.19}, "phonon_energy_meV": {"HSE06": 39, "DD-r²SCAN": 40, "HISS": 40, "r²SCAN": 38}, "Huang_Rhys_factor": {"HSE06": 30.0, "DD-r²SCAN": 31.0, "HISS": 33.0, "r²SCAN": 27.0}}], "electron_capture": {"reaction": "Sn_Ga–v_Ga(-1) + e⁻ → Sn_Ga–v_Ga(-2)", "centre": "repulsive", "energy_released_eV": {"HSE06": 2.01, "DD-r²SCAN": 2.49, "HISS": 2.5, "r²SCAN": 1.69}, "barrier_on_the_curves_eV": {"HSE06": 0.09, "r²SCAN": 0.05}, "Marcus's_barrier_eV": {"HSE06": 0.12, "DD-r²SCAN": 0.23, "HISS": 0.2, "r²SCAN": 0.14}, "emitted_light_eV": {"HSE06": 0.68, "DD-r²SCAN": 1.09, "HISS": 1.04, "r²SCAN": 0.49}, "its_width_at_0_K_eV": {"DD-r²SCAN": 0.59, "HISS": 0.6}, "absorbed_light_that_frees_the_carrier_eV": {"HSE06": 3.15, "DD-r²SCAN": 3.84, "HISS": 3.9, "r²SCAN": 2.39}, "direct_multiphonon_cross_section_at_300_K_cm²": {"HSE06": 3.9e-19, "DD-r²SCAN": 2.7e-20, "HISS": 4.6e-20, "r²SCAN": 7.4e-19}, "its_range_among_the_hybrids_in_decades": 1.2, "in_HSE06": {"coupling_eV_per_u½Å": 0.021, "coupling_taken_at": "Sn_Ga–v_Ga(-1)", "Sommerfeld_factor_at_300_K": 0.029, "coefficient_at_300_K_cm³_per_s": 8.7e-12, "cross_section_cm²": {"150 K": 6.4e-20, "450 K": 1e-18}, "its_activation_energy_near_300_K_eV": 0.07}}, "hole_capture": {"reaction": "Sn_Ga–v_Ga(-2) + h⁺ → Sn_Ga–v_Ga(-1)", "centre": "attractive", "energy_released_eV": {"HSE06": 2.2, "DD-r²SCAN": 3.05, "HISS": 2.89, "r²SCAN": 1.33}, "barrier_rests_on_an_extended_curve_in": "HSE06, DD-r²SCAN and HISS", "Marcus's_barrier_eV": {"HSE06": 0.19, "DD-r²SCAN": 0.51, "HISS": 0.38, "r²SCAN": 0.04}, "emitted_light_eV": {"HSE06": 1.06, "DD-r²SCAN": 1.71, "HISS": 1.49, "r²SCAN": 0.63}, "its_width_at_0_K_eV": {"DD-r²SCAN": 0.58, "HISS": 0.59, "r²SCAN": 0.4}, "absorbed_light_that_frees_the_carrier_eV": {"HSE06": 3.53, "DD-r²SCAN": 4.45, "HISS": 4.35, "r²SCAN": 2.53}, "doubts_on_the_cross_section": "An attractive centre often captures much faster through its hydrogen-like states.", "direct_multiphonon_cross_section_at_300_K_cm²": {"HSE06": 2e-15, "DD-r²SCAN": 3.6e-19, "HISS": 9.4e-18, "r²SCAN": 2.9e-15}, "its_range_among_the_hybrids_in_decades": 3.7, "in_HSE06": {"coupling_eV_per_u½Å": 0.013, "coupling_taken_at": "Sn_Ga–v_Ga(-1)", "Sommerfeld_factor_at_300_K": 56.0, "coefficient_at_300_K_cm³_per_s": 1.2e-08, "cross_section_cm²": {"150 K": 1.5e-15, "450 K": 3.3e-15}, "its_activation_energy_near_300_K_eV": 0.03}}, "agreement_between_methods": {"the_level_lies": {"in the gap's upper half": "HSE06, DD-r²SCAN and HISS", "in the gap's lower half": "r²SCAN"}, "the_lower_barrier_on_the_curves_is": {"the electron's": "HSE06, DD-r²SCAN, HISS and r²SCAN"}, "the_electron's_capture_is": {"inverted": "HSE06, DD-r²SCAN, HISS and r²SCAN"}, "the_hole's_capture_is": {"inverted": "HSE06, DD-r²SCAN, HISS and r²SCAN"}, "range_of_λ_among_the_hybrids_as_percent_of_its_mean": 14}, "atoms_in_HSE06": {"orbital_that_takes_the_carrier": "By Löwdin's projections at x = 0.5 and one k-point, which can make like atoms differ, it has 84% on O3 (mostly p), and 1% on the half of the atoms that is furthest from the defect.", "bonds_and_near_distances_that_change_most_Å_from_-1_to_-2": ["O9–Ga1 2.290 → 2.091", "Ga3–O12 2.025 → 2.203", "Ga2–O3 1.986 → 1.828", "O3–Ga3 1.978 → 1.820", "Ga2–O11 1.987 → 2.091", "O3–O1 3.038 → 3.133", "O3–O2 3.053 → 3.135", "Ga4–O10 2.095 → 2.014", "O2–O1 2.944 → 2.996"], "shortest_distances_between_a_vacancy's_neighbours_Å": ["O–O 2.94 → 3.00 (3.04 in the perfect crystal)", "O–O 3.01 → 3.00 (3.04 in the perfect crystal)", "O–O 3.06 → 3.09 (2.96 in the perfect crystal)", "O–O 3.07 → 3.09 (2.96 in the perfect crystal)", "O–O 3.04 → 3.13 (2.95 in the perfect crystal)", "O–O 3.09 → 3.09 (2.96 in the perfect crystal)"], "columns": "atom | place at x = 0, in Å from the defect's middle | move to x = 1, in Å | moments at x = 0 and 1, in μB | Bader charges likewise", "about_those_places": "The cell is periodic, and some of these atoms lie nearer to each other, or to the defect's middle, by their images in the next cell than by these places."}, "curves_in_HSE06": {"columns": "x | Q in u½Å | the cell's energy in eV above its own minimum, of Sn_Ga–v_Ga(-1) | of Sn_Ga–v_Ga(-2). Brackets mark a point that the curve leaves out, as one charge's electrons are changing their state there or before it, and a dash one that wasn't obtained.", "points": ["-1.70 | -4.29 | 2.613 | 6.365", "-1.25 | -3.15 | 1.403 | 4.628", "-0.82 | -2.06 | 0.597 | 3.135", "-0.39 | -0.98 | 0.136 | 1.908", "0.00 | 0.00 | 0.000 | 1.031", "0.25 | 0.63 | 0.058 | 0.597", "0.50 | 1.26 | 0.234 | 0.273", "0.75 | 1.89 | 0.530 | 0.070", "1.00 | 2.52 | (0.842) | 0.000", "1.36 | 3.41 | (1.060) | 0.154", "1.69 | 4.27 | – | 0.619", "2.03 | 5.10 | – | 1.421", "2.36 | 5.94 | – | 2.627"]}, "host_crystal": {"primitive_cell_Å": ["0.0000 3.0398 0.0000", "-1.3888 0.0000 5.6410", "6.1283 -1.5199 0.0022"], "supercell_matrix": [[-2, -2, -1], [-4, 1, 0], [1, -1, -2]], "nearest_image_Å": 12.6, "means_over_directions_in_r²SCAN": {"optical_permittivity": 3.78, "static_permittivity": 11.0, "mean_longitudinal_optical_phonon_meV": 80}, "masses_of_one_band_and_valley_in_HSE06": {"electron": {"density_of_states": 0.27, "harmonic_mean": 0.27}, "hole": {"density_of_states": 3.7, "harmonic_mean": 3.6}}}, "notes_on_the_results": {"notes_with_values_in_HSE06_unless_they_name_another_method": ["In Sn_Ga–v_Ga(-1), Sn has left its site.", "Sn_Ga–v_Ga(-1) is never the lowest charge (a negative U), by at least 0.16 eV: 0 and -2 are equal at 1.76 eV from the valence band's edge.", "This Sn_Ga–v_Ga(-2) lies 0.61 eV above the lowest that was found at that charge, and so is metastable. The level between the two charges' lowest states is at 1.59 eV from the valence band's edge.", "In Sn_Ga–v_Ga(-2), Sn has left its site.", "In HSE06 the carrier changes its orbital on the defect between the minima. The curves keep to one orbital, so barriers beyond that change are less sure."]}, "run_times": ["HSE06 relaxation and search for lower electronic states in our DFT code, 4 runs (169 atoms): 24 to 47 s each on one H100.", "HSE06 in our DFT code: both charges' relaxations, the points of both curves, and the searches for lower electronic states (169 atoms): 231 s on one H100.", "HSE06 relaxation of the perfect supercell, and band edges in the primitive cell, in our DFT code (170 atoms): 19 s on one H200.", "HSE06 electron–phonon couplings with the band edges in our DFT code (169 atoms): 172 s on one H100.", "DD-r²SCAN in our DFT code: both charges' relaxations, the points of both curves, and the searches for lower electronic states (169 atoms): 290 s on one H100.", "DD-r²SCAN relaxation of the perfect supercell, and band edges in the primitive cell, in our DFT code (170 atoms): 17 s on one H200.", "HISS in our DFT code: both charges' relaxations, the points of both curves, and the searches for lower electronic states (169 atoms): 273 s on one H100.", "HISS relaxation of the perfect supercell, and band edges in the primitive cell, in our DFT code (170 atoms): 51 s on one H200.", "r²SCAN in our DFT code: both charges' relaxations, the points of both curves, and the searches for lower electronic states (169 atoms): 949 s on 32 vCPUs (Intel Xeon 6975P-C).", "r²SCAN relaxation of the perfect supercell, and band edges in the primitive cell, in our DFT code (170 atoms): 20 s on 32 vCPUs (AMD EPYC)."]}